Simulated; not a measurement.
{"series": "a molecule that passivates one dangling bond and frees an H atom (at H139, a dangling bond on Si, backed by three Si (a model of the Pb1 centre)) in a stack of SiO₂ on Si(001) (model 2), by the molecule", "what_changes": "the molecule", "about": "These values are gathered from the members' own records, and the series may have further members that aren't given here. A pair of members is compared in the methods that have both. The methods disagree on it if two put it in opposite orders, each by more than any stated margin, and it's otherwise too close to tell if one is within that margin. Signs are counted likewise. A percentage is null where the mean size is within the margin. Agreement between methods doesn't show that they're right.", "quantities": [{"quantity": "the barrier from the start, in eV", "methods_and_checks": ["Plane-wave PAW DFT, with waves that fade out about a cutoff of 510 eV and end at 561, the one k-point (¼, ¼, ¼) and 0.01 eV of Gaussian smearing. A learned potential proposed each route, and r²SCAN and HSE06 each relaxed its ends and its elastic band, unless a member's note says otherwise. The other hybrids are single points on HSE06's path, and the other functionals on r²SCAN's. Each member has its own lowest route, so the partner atoms can differ, as well as what the series changes. A route has a start and an end. Each is this route's own local minimum, with the reactants or the products side by side, and their lowest form can lie well under it. A site alone was relaxed once from the clean stack's structure, with no search for lower forms. Against 10 measured activation energies of H₂'s reaction with dangling bonds and of the H's loss, with zero-point terms, HSE06 was 0.35 eV off on average (16% of their size). That missed our marks, but beat predicting no change between like cases. The others' mean misses were: HISS 0.36 eV (17%), r²SCAN 0.39 eV (18%). At the Si and Ge of a channel, its barriers counted from H₂ in the gas were on average 0.33 eV too low (21%), and its energies to free an H atom 0.48 eV too high (18%). Some of the measured barriers count from H₂ dissolved in the oxide, which could move that first error by 0.1 eV (6%) either way. Those are all in Si, SiGe, SiC or SiO₂, and no other material's, passivant's or step's energy was checked."], "members": [{"member": "HF", "note": "In HSE06 and r²SCAN the H that is given off ends bonded to Si169, and not as a free atom. In HSE06 and r²SCAN the program warned that an end may lie above its minimum, which would make the barrier from it too low. In r²SCAN another route's end, with the products placed otherwise, lies 0.38 eV under this one's, so the barrier from there is that much higher.", "HSE06": 1.32, "HISS": 1.48, "LC-ωPBE": 1.53, "r²SCAN": 1.28, "r²SCAN+rVV10": 1.29, "RPBE": 1.13}, {"member": "H₂", "note": "In HSE06 and r²SCAN the H that is given off ends bonded to Si169, and not as a free atom.", "HSE06": 1.02, "HISS": 1.21, "LC-ωPBE": 1.31, "r²SCAN": 0.98, "r²SCAN+rVV10": 0.98, "RPBE": 0.89}, {"member": "H₂O", "note": "In HSE06 and r²SCAN the H that is given off ends bonded to Si169, and not as a free atom.", "HSE06": 0.89, "HISS": 1.08, "LC-ωPBE": 1.16, "r²SCAN": 0.83, "r²SCAN+rVV10": 0.83, "RPBE": 0.67}], "agreement": {"margin": 0.05, "all methods": {"on_each_member's_sign": {"agree": 3, "disagree": 0}, "on_each_pair's_order": {"agree": 3, "disagree": 0}}, "HISS against HSE06": {"on_each_member's_sign": {"agree": 3, "disagree": 0}, "on_each_pair's_order": {"agree": 3, "disagree": 0}, "mean_difference": 0.18, "mean_absolute_difference_as_percent_of_the_mean_size": 16.7, "mean_absolute_difference_in_changes_between_members_as_percent_of_their_mean_size": 7.0}, "LC-ωPBE against HSE06": {"on_each_member's_sign": {"agree": 3, "disagree": 0}, "on_each_pair's_order": {"agree": 3, "disagree": 0}, "mean_difference": 0.257, "mean_absolute_difference_as_percent_of_the_mean_size": 23.8, "mean_absolute_difference_in_changes_between_members_as_percent_of_their_mean_size": 18.6}, "r²SCAN against HSE06": {"on_each_member's_sign": {"agree": 3, "disagree": 0}, "on_each_pair's_order": {"agree": 3, "disagree": 0}, "mean_difference": -0.0467, "mean_absolute_difference_as_percent_of_the_mean_size": 4.3, "mean_absolute_difference_in_changes_between_members_as_percent_of_their_mean_size": 4.7}, "r²SCAN+rVV10 against HSE06": {"on_each_member's_sign": {"agree": 3, "disagree": 0}, "on_each_pair's_order": {"agree": 3, "disagree": 0}, "mean_difference": -0.0433, "mean_absolute_difference_as_percent_of_the_mean_size": 4.0, "mean_absolute_difference_in_changes_between_members_as_percent_of_their_mean_size": 7.0}, "RPBE against HSE06": {"on_each_member's_sign": {"agree": 3, "disagree": 0}, "on_each_pair's_order": {"agree": 3, "disagree": 0}, "mean_difference": -0.18, "mean_absolute_difference_as_percent_of_the_mean_size": 16.7, "mean_absolute_difference_in_changes_between_members_as_percent_of_their_mean_size": 20.9}}}, {"quantity": "the reverse barrier, in eV", "methods_and_checks": ["Plane-wave PAW DFT, with waves that fade out about a cutoff of 510 eV and end at 561, the one k-point (¼, ¼, ¼) and 0.01 eV of Gaussian smearing. A learned potential proposed each route, and r²SCAN and HSE06 each relaxed its ends and its elastic band, unless a member's note says otherwise. The other hybrids are single points on HSE06's path, and the other functionals on r²SCAN's. Each member has its own lowest route, so the partner atoms can differ, as well as what the series changes. A route has a start and an end. Each is this route's own local minimum, with the reactants or the products side by side, and their lowest form can lie well under it. A site alone was relaxed once from the clean stack's structure, with no search for lower forms. Against 10 measured activation energies of H₂'s reaction with dangling bonds and of the H's loss, with zero-point terms, HSE06 was 0.35 eV off on average (16% of their size). That missed our marks, but beat predicting no change between like cases. The others' mean misses were: HISS 0.36 eV (17%), r²SCAN 0.39 eV (18%). At the Si and Ge of a channel, its barriers counted from H₂ in the gas were on average 0.33 eV too low (21%), and its energies to free an H atom 0.48 eV too high (18%). Some of the measured barriers count from H₂ dissolved in the oxide, which could move that first error by 0.1 eV (6%) either way. Those are all in Si, SiGe, SiC or SiO₂, and no other material's, passivant's or step's energy was checked."], "members": [{"member": "HF", "note": "In HSE06 and r²SCAN the H that is given off ends bonded to Si169, and not as a free atom. In HSE06 and r²SCAN the program warned that an end may lie above its minimum, which would make the barrier from it too low. In r²SCAN another route's end, with the products placed otherwise, lies 0.38 eV under this one's, so the barrier from there is that much higher.", "HSE06": 1.42, "HISS": 1.59, "LC-ωPBE": 1.62, "r²SCAN": 1.47, "r²SCAN+rVV10": 1.46, "RPBE": 1.28}, {"member": "H₂", "note": "In HSE06 and r²SCAN the H that is given off ends bonded to Si169, and not as a free atom.", "HSE06": 0.65, "HISS": 0.8, "LC-ωPBE": 0.89, "r²SCAN": 0.61, "r²SCAN+rVV10": 0.59, "RPBE": 0.52}, {"member": "H₂O", "note": "In HSE06 and r²SCAN the H that is given off ends bonded to Si169, and not as a free atom.", "HSE06": 0.72, "HISS": 0.89, "LC-ωPBE": 0.94, "r²SCAN": 0.72, "r²SCAN+rVV10": 0.7, "RPBE": 0.56}], "agreement": {"margin": 0.05, "all methods": {"on_each_member's_sign": {"agree": 3, "disagree": 0}, "on_each_pair's_order": {"agree": 2, "disagree": 0, "too_close_to_tell": 1}}, "HISS against HSE06": {"on_each_member's_sign": {"agree": 3, "disagree": 0}, "on_each_pair's_order": {"agree": 3, "disagree": 0}, "mean_difference": 0.163, "mean_absolute_difference_as_percent_of_the_mean_size": 17.6, "mean_absolute_difference_in_changes_between_members_as_percent_of_their_mean_size": 2.6}, "LC-ωPBE against HSE06": {"on_each_member's_sign": {"agree": 3, "disagree": 0}, "on_each_pair's_order": {"agree": 2, "disagree": 0, "too_close_to_tell": 1}, "mean_difference": 0.22, "mean_absolute_difference_as_percent_of_the_mean_size": 23.7, "mean_absolute_difference_in_changes_between_members_as_percent_of_their_mean_size": 5.2}, "r²SCAN against HSE06": {"on_each_member's_sign": {"agree": 3, "disagree": 0}, "on_each_pair's_order": {"agree": 3, "disagree": 0}, "mean_difference": 0.00333, "mean_absolute_difference_as_percent_of_the_mean_size": 3.2, "mean_absolute_difference_in_changes_between_members_as_percent_of_their_mean_size": 11.7}, "r²SCAN+rVV10 against HSE06": {"on_each_member's_sign": {"agree": 3, "disagree": 0}, "on_each_pair's_order": {"agree": 3, "disagree": 0}, "mean_difference": -0.0133, "mean_absolute_difference_as_percent_of_the_mean_size": 4.3, "mean_absolute_difference_in_changes_between_members_as_percent_of_their_mean_size": 13.0}, "RPBE against HSE06": {"on_each_member's_sign": {"agree": 3, "disagree": 0}, "on_each_pair's_order": {"agree": 2, "disagree": 0, "too_close_to_tell": 1}, "mean_difference": -0.143, "mean_absolute_difference_as_percent_of_the_mean_size": 15.4, "mean_absolute_difference_in_changes_between_members_as_percent_of_their_mean_size": 3.9}}}, {"quantity": "the reaction energy, in eV", "methods_and_checks": ["Plane-wave PAW DFT, with waves that fade out about a cutoff of 510 eV and end at 561, the one k-point (¼, ¼, ¼) and 0.01 eV of Gaussian smearing. A learned potential proposed each route, and r²SCAN and HSE06 each relaxed its ends and its elastic band, unless a member's note says otherwise. The other hybrids are single points on HSE06's path, and the other functionals on r²SCAN's. Each member has its own lowest route, so the partner atoms can differ, as well as what the series changes. A route has a start and an end. Each is this route's own local minimum, with the reactants or the products side by side, and their lowest form can lie well under it. A site alone was relaxed once from the clean stack's structure, with no search for lower forms. Against 10 measured activation energies of H₂'s reaction with dangling bonds and of the H's loss, with zero-point terms, HSE06 was 0.35 eV off on average (16% of their size). That missed our marks, but beat predicting no change between like cases. The others' mean misses were: HISS 0.36 eV (17%), r²SCAN 0.39 eV (18%). At the Si and Ge of a channel, its barriers counted from H₂ in the gas were on average 0.33 eV too low (21%), and its energies to free an H atom 0.48 eV too high (18%). Some of the measured barriers count from H₂ dissolved in the oxide, which could move that first error by 0.1 eV (6%) either way. Those are all in Si, SiGe, SiC or SiO₂, and no other material's, passivant's or step's energy was checked."], "members": [{"member": "HF", "note": "In HSE06 and r²SCAN the H that is given off ends bonded to Si169, and not as a free atom. In HSE06 and r²SCAN the program warned that an end may lie above its minimum, which would make the barrier from it too low. In r²SCAN another route's end, with the products placed otherwise, lies 0.38 eV under this one's, so the barrier from there is that much higher.", "HSE06": -0.1, "HISS": -0.11, "LC-ωPBE": -0.09, "r²SCAN": -0.19, "r²SCAN+rVV10": -0.17, "RPBE": -0.15}, {"member": "H₂", "note": "In HSE06 and r²SCAN the H that is given off ends bonded to Si169, and not as a free atom.", "HSE06": 0.37, "HISS": 0.41, "LC-ωPBE": 0.42, "r²SCAN": 0.37, "r²SCAN+rVV10": 0.39, "RPBE": 0.37}, {"member": "H₂O", "note": "In HSE06 and r²SCAN the H that is given off ends bonded to Si169, and not as a free atom.", "HSE06": 0.17, "HISS": 0.19, "LC-ωPBE": 0.22, "r²SCAN": 0.11, "r²SCAN+rVV10": 0.12, "RPBE": 0.1}], "agreement": {"margin": 0.05, "all methods": {"on_each_member's_sign": {"agree": 3, "disagree": 0}, "on_each_pair's_order": {"agree": 3, "disagree": 0}}, "HISS against HSE06": {"on_each_member's_sign": {"agree": 3, "disagree": 0}, "on_each_pair's_order": {"agree": 3, "disagree": 0}, "mean_difference": 0.0167, "mean_absolute_difference_as_percent_of_the_mean_size": 10.9, "mean_absolute_difference_in_changes_between_members_as_percent_of_their_mean_size": 10.6}, "LC-ωPBE against HSE06": {"on_each_member's_sign": {"agree": 3, "disagree": 0}, "on_each_pair's_order": {"agree": 3, "disagree": 0}, "mean_difference": 0.0367, "mean_absolute_difference_as_percent_of_the_mean_size": 17.2, "mean_absolute_difference_in_changes_between_members_as_percent_of_their_mean_size": 8.5}, "r²SCAN against HSE06": {"on_each_member's_sign": {"agree": 3, "disagree": 0}, "on_each_pair's_order": {"agree": 3, "disagree": 0}, "mean_difference": -0.05, "mean_absolute_difference_as_percent_of_the_mean_size": 23.4, "mean_absolute_difference_in_changes_between_members_as_percent_of_their_mean_size": 19.1}, "r²SCAN+rVV10 against HSE06": {"on_each_member's_sign": {"agree": 3, "disagree": 0}, "on_each_pair's_order": {"agree": 3, "disagree": 0}, "mean_difference": -0.0333, "mean_absolute_difference_as_percent_of_the_mean_size": 21.9, "mean_absolute_difference_in_changes_between_members_as_percent_of_their_mean_size": 19.1}, "RPBE against HSE06": {"on_each_member's_sign": {"agree": 3, "disagree": 0}, "on_each_pair's_order": {"agree": 3, "disagree": 0}, "mean_difference": -0.04, "mean_absolute_difference_as_percent_of_the_mean_size": 18.8, "mean_absolute_difference_in_changes_between_members_as_percent_of_their_mean_size": 14.9}}}, {"quantity": "the top's height over the separated reactants, with the site neutral, any molecule in the gas and any carrier at the band edge of Si, in eV", "methods_and_checks": ["Plane-wave PAW DFT, with waves that fade out about a cutoff of 510 eV and end at 561, the one k-point (¼, ¼, ¼) and 0.01 eV of Gaussian smearing. A learned potential proposed each route, and r²SCAN and HSE06 each relaxed its ends and its elastic band, unless a member's note says otherwise. The other hybrids are single points on HSE06's path, and the other functionals on r²SCAN's. Each member has its own lowest route, so the partner atoms can differ, as well as what the series changes. A route has a start and an end. Each is this route's own local minimum, with the reactants or the products side by side, and their lowest form can lie well under it. A site alone was relaxed once from the clean stack's structure, with no search for lower forms. Against 10 measured activation energies of H₂'s reaction with dangling bonds and of the H's loss, with zero-point terms, HSE06 was 0.35 eV off on average (16% of their size). That missed our marks, but beat predicting no change between like cases. The others' mean misses were: HISS 0.36 eV (17%), r²SCAN 0.39 eV (18%). At the Si and Ge of a channel, its barriers counted from H₂ in the gas were on average 0.33 eV too low (21%), and its energies to free an H atom 0.48 eV too high (18%). Some of the measured barriers count from H₂ dissolved in the oxide, which could move that first error by 0.1 eV (6%) either way. Those are all in Si, SiGe, SiC or SiO₂, and no other material's, passivant's or step's energy was checked."], "members": [{"member": "HF", "note": "In HSE06 and r²SCAN the H that is given off ends bonded to Si169, and not as a free atom. In HSE06 and r²SCAN the program warned that an end may lie above its minimum, which would make the barrier from it too low. In r²SCAN another route's end, with the products placed otherwise, lies 0.38 eV under this one's, so the barrier from there is that much higher.", "HSE06": 1.37, "HISS": 1.5, "LC-ωPBE": 1.58, "r²SCAN": 1.13, "r²SCAN+rVV10": 0.97, "RPBE": 1.5}, {"member": "H₂", "note": "In HSE06 and r²SCAN the H that is given off ends bonded to Si169, and not as a free atom.", "HSE06": 1.25, "HISS": 1.4, "LC-ωPBE": 1.53, "r²SCAN": 1.14, "r²SCAN+rVV10": 1.04, "RPBE": 1.34}, {"member": "H₂O", "note": "In HSE06 and r²SCAN the H that is given off ends bonded to Si169, and not as a free atom.", "HSE06": 1.14, "HISS": 1.28, "LC-ωPBE": 1.38, "r²SCAN": 0.83, "r²SCAN+rVV10": 0.62, "RPBE": 1.33}], "agreement": {"margin": 0.05, "all methods": {"on_each_member's_sign": {"agree": 3, "disagree": 0}, "on_each_pair's_order": {"agree": 1, "disagree": 1, "too_close_to_tell": 1}}, "HISS against HSE06": {"on_each_member's_sign": {"agree": 3, "disagree": 0}, "on_each_pair's_order": {"agree": 3, "disagree": 0}, "mean_difference": 0.14, "mean_absolute_difference_as_percent_of_the_mean_size": 11.2, "mean_absolute_difference_in_changes_between_members_as_percent_of_their_mean_size": 8.7}, "LC-ωPBE against HSE06": {"on_each_member's_sign": {"agree": 3, "disagree": 0}, "on_each_pair's_order": {"agree": 2, "disagree": 0, "too_close_to_tell": 1}, "mean_difference": 0.243, "mean_absolute_difference_as_percent_of_the_mean_size": 19.4, "mean_absolute_difference_in_changes_between_members_as_percent_of_their_mean_size": 30.4}, "r²SCAN against HSE06": {"on_each_member's_sign": {"agree": 3, "disagree": 0}, "on_each_pair's_order": {"agree": 2, "disagree": 0, "too_close_to_tell": 1}, "mean_difference": -0.22, "mean_absolute_difference_as_percent_of_the_mean_size": 17.6, "mean_absolute_difference_in_changes_between_members_as_percent_of_their_mean_size": 87.0}, "r²SCAN+rVV10 against HSE06": {"on_each_member's_sign": {"agree": 3, "disagree": 0}, "on_each_pair's_order": {"agree": 2, "disagree": 1}, "mean_difference": -0.377, "mean_absolute_difference_as_percent_of_the_mean_size": 30.1, "mean_absolute_difference_in_changes_between_members_as_percent_of_their_mean_size": 134.8}, "RPBE against HSE06": {"on_each_member's_sign": {"agree": 3, "disagree": 0}, "on_each_pair's_order": {"agree": 2, "disagree": 0, "too_close_to_tell": 1}, "mean_difference": 0.137, "mean_absolute_difference_as_percent_of_the_mean_size": 10.9, "mean_absolute_difference_in_changes_between_members_as_percent_of_their_mean_size": 43.5}}}, {"quantity": "the reaction energy between the separated reactants and products, in eV", "methods_and_checks": ["Plane-wave PAW DFT, with waves that fade out about a cutoff of 510 eV and end at 561, the one k-point (¼, ¼, ¼) and 0.01 eV of Gaussian smearing. A learned potential proposed each route, and r²SCAN and HSE06 each relaxed its ends and its elastic band, unless a member's note says otherwise. The other hybrids are single points on HSE06's path, and the other functionals on r²SCAN's. Each member has its own lowest route, so the partner atoms can differ, as well as what the series changes. A route has a start and an end. Each is this route's own local minimum, with the reactants or the products side by side, and their lowest form can lie well under it. A site alone was relaxed once from the clean stack's structure, with no search for lower forms. Against 10 measured activation energies of H₂'s reaction with dangling bonds and of the H's loss, with zero-point terms, HSE06 was 0.35 eV off on average (16% of their size). That missed our marks, but beat predicting no change between like cases. The others' mean misses were: HISS 0.36 eV (17%), r²SCAN 0.39 eV (18%). At the Si and Ge of a channel, its barriers counted from H₂ in the gas were on average 0.33 eV too low (21%), and its energies to free an H atom 0.48 eV too high (18%). Some of the measured barriers count from H₂ dissolved in the oxide, which could move that first error by 0.1 eV (6%) either way. Those are all in Si, SiGe, SiC or SiO₂, and no other material's, passivant's or step's energy was checked."], "members": [{"member": "HF", "note": "In HSE06 and r²SCAN the H that is given off ends bonded to Si169, and not as a free atom. In HSE06 and r²SCAN the program warned that an end may lie above its minimum, which would make the barrier from it too low. In r²SCAN another route's end, with the products placed otherwise, lies 0.38 eV under this one's, so the barrier from there is that much higher.", "HSE06": 0.56, "HISS": 0.44, "LC-ωPBE": 0.41, "r²SCAN": 0.44, "r²SCAN+rVV10": 0.35, "RPBE": 0.82}, {"member": "H₂", "note": "In HSE06 and r²SCAN the H that is given off ends bonded to Si169, and not as a free atom.", "HSE06": 1.23, "HISS": 1.15, "LC-ωPBE": 1.11, "r²SCAN": 1.35, "r²SCAN+rVV10": 1.32, "RPBE": 1.46}], "agreement": {"margin": 0.05, "all methods": {"on_each_member's_sign": {"agree": 2, "disagree": 0}, "on_each_pair's_order": {"agree": 1, "disagree": 0}}, "HISS against HSE06": {"on_each_member's_sign": {"agree": 2, "disagree": 0}, "on_each_pair's_order": {"agree": 1, "disagree": 0}, "mean_difference": -0.1, "mean_absolute_difference_as_percent_of_the_mean_size": 11.2, "mean_absolute_difference_in_changes_between_members_as_percent_of_their_mean_size": 6.0}, "LC-ωPBE against HSE06": {"on_each_member's_sign": {"agree": 2, "disagree": 0}, "on_each_pair's_order": {"agree": 1, "disagree": 0}, "mean_difference": -0.135, "mean_absolute_difference_as_percent_of_the_mean_size": 15.1, "mean_absolute_difference_in_changes_between_members_as_percent_of_their_mean_size": 4.5}, "r²SCAN against HSE06": {"on_each_member's_sign": {"agree": 2, "disagree": 0}, "on_each_pair's_order": {"agree": 1, "disagree": 0}, "mean_difference": 0.0, "mean_absolute_difference_as_percent_of_the_mean_size": 13.4, "mean_absolute_difference_in_changes_between_members_as_percent_of_their_mean_size": 35.8}, "r²SCAN+rVV10 against HSE06": {"on_each_member's_sign": {"agree": 2, "disagree": 0}, "on_each_pair's_order": {"agree": 1, "disagree": 0}, "mean_difference": -0.06, "mean_absolute_difference_as_percent_of_the_mean_size": 16.8, "mean_absolute_difference_in_changes_between_members_as_percent_of_their_mean_size": 44.8}, "RPBE against HSE06": {"on_each_member's_sign": {"agree": 2, "disagree": 0}, "on_each_pair's_order": {"agree": 1, "disagree": 0}, "mean_difference": 0.245, "mean_absolute_difference_as_percent_of_the_mean_size": 27.4, "mean_absolute_difference_in_changes_between_members_as_percent_of_their_mean_size": 4.5}}}]}